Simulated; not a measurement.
{"formula": "Zn2As2O7", "space_group": "C2/c", "property": "point defect", "of": {"defect": "F on O's site", "site": ["O", "8f", 0.0517, 0.3473, 0.4411]}, "method": {"name": "HSE06 supercell at one k-point, with the atoms held where r²SCAN left them after a search in PBEsol, and corrected for its size", "program": "VASP 6.6.1, with our DFT code for the band gap and the permittivities, and pydefect 0.10.1 for the correction"}, "notes": ["Only the nearest neighbours are listed, so longer bonds may be left out.", "The remaining notes are on the crystal's structure and ground state.", "The gap in r²SCAN is typically 20 to 30% too narrow, by our tests."], "caution": "Some of these results are doubtful; see the notes after them.", "structure": {"cell": {"a": 20.171, "b": 8.422, "c": 9.659, "beta": 100.04}, "sites": [["Zn", "8f", 0.0158, 0.1853, 0.0377], ["Zn", "8f", 0.164, 0.3152, 0.1651], ["Zn", "8f", 0.1845, 0.3136, 0.7078], ["As", "8f", 0.0684, 0.4832, 0.8679], ["As", "8f", 0.0984, 0.0017, 0.3135], ["As", "8f", 0.2408, 0.0186, 0.539], ["O", "4e", 0, 0.5942, 0.25], ["O", "8f", 0.0315, 0.0123, 0.8956], ["O", "8f", 0.0517, 0.3473, 0.4411], ["O", "8f", 0.0861, 0.3337, 0.984], ["O", "8f", 0.0925, 0.1597, 0.2056], ["O", "8f", 0.1159, 0.1611, 0.7331], ["O", "8f", 0.1306, 0.4986, 0.7728], ["O", "8f", 0.1603, 0.0617, 0.4535], ["O", "8f", 0.2071, 0.4916, 0.5785], ["O", "8f", 0.2372, 0.1544, 0.1243], ["O", "8f", 0.2443, 0.3263, 0.3517]], "relaxed_in": "r²SCAN", "starting_structure": "a measured one from the Crystallography Open Database"}, "values": {"host_band_gap_eV": 4.19, "stable_charges": [1, -1], "transition_levels": [{"charges": "+1/-1", "above_valence_band_eV": 2.76, "below_conduction_band_eV": 1.43}]}, "ground_state": {"method": "r²SCAN", "program": "our DFT code", "energy_above_hull_meV_per_atom": 0, "magnetic_order": "none"}, "notes_on_the_results": {"notes": ["Charges from +1 to −1 were calculated, in a supercell of 66 atoms whose images lie 8.4 Å apart. There, at one mean-value k-point, away from Γ, VASP relaxed 14 defect structures with PBEsol, and then, with r²SCAN, the best at each charge that the defect held. A relaxation stops, often at its first step in the second functional, once it is predicted to gain under 4 meV more in the first or 8 meV in the second, and that gain is counted. One that runs out of steps may have up to 50 meV left. The size correction (after Kumagai and Oba) uses a static permittivity of 8.3 to 11.3 by axis. Of three sites it is on the one that is lowest at a charge of +1, by 0.04 and 0.12 eV in PBEsol. Its other charges were started only there, and on another site its levels may differ. Of the eleven sites that O has, only three were calculated.", "VASP then ran HSE06 on three of the defect's structures and on the perfect cell, with the atoms held. Those are the states that were stable in r²SCAN or might become so, and the hybrid hasn't tested any other charge. The valence-band top is the perfect cell's highest level, moved by r²SCAN's step from its k-point to the true top, and the gap of 4.2 eV is HSE06's by our DFT code.", "As the Fermi level rises through the gap, the defect's charge goes from +1 to −1. (+1/−1) lies 2.76 eV above the valence-band top and 1.43 eV below the conduction-band bottom. It takes more than one electron at once (negative U), and there the charge 0 lies 0.59 eV higher.", "Counting from the valence-band top, the study from r²SCAN's energies, in the same gap, has (+1/−1) at 2.62 eV.", "At a charge of +1, it has 1 As at 1.76 Å, where O had 1 As at 1.65 Å and 1 Zn at 1.96 Å (of which 1 Zn is now 2.28 Å away), and lies 0.3 Å off the site. At a charge of −1, it has 2 Zn at 1.95 to 2.11 Å, where O had 1 As at 1.65 Å and 1 Zn at 1.96 Å (of which 1 As is now 2.79 Å away), and lies 1.3 Å off the site, and one O atom has moved 1.0 Å away from the defect's site.", "HSE06 often makes so wide a gap too narrow, by a few tenths of an eV or, in the widest, by over 2 eV, so levels may lie further from one edge or both than is given, and one just inside the true gap may be missed."], "on_the_method": {"known_error": "Twenty donors' levels were 0.13 eV from measured ones on average, but the eight deeper than 0.1 eV were 0.3 off and the worst 1.2."}}, "run_times": {"this_property": ["Our DFT code, r²SCAN single point (66 atoms, 15 k-points): 12 s on 16 vCPUs (AMD EPYC).", "Our DFT code, HSE06 single point with band energies (66 atoms, 9 k-points, bands at 1 k-point): 3.9 min on 32 vCPUs (AMD EPYC).", "Our DFT code, r²SCAN single point with band energies (66 atoms, 30 k-points, bands at 4 k-points): 25 s on 16 vCPUs (AMD EPYC).", "Our DFT code, r²SCAN DFPT Γ-point phonons, permittivity and Born charges with their ground state (66 atoms, 30 k-points, further k-points of its own for the field's response): 12 min on 16 vCPUs (AMD EPYC).", "pydefect, finite-size charge corrections, 15 runs: 2 to 3 s each on 4 vCPUs (AMD EPYC), summing to 32 s.", "Its runs, timed or not, include those on the perfect crystal, and the semilocal search for the defect's structures."]}}